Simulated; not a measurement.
{"pair": "Cr–Cs", "atomic_numbers": [24, 55], "series": ["Short-range repulsion between Cr and another atom", "Short-range repulsion between Cs and another atom"], "about": "The energy of two neutral atoms as they're pushed together, over that of the separate atoms in the same method. It sets how an ion scatters and slows in plasma etching, sputtering and implantation. Each value is that of the lowest electronic state found with the nuclei at rest. A real collision can be too fast to stay in that state, and can eject electrons, and in a solid the neighbours change the last few eV.", "method": "All-electron calculations in PySCF, spin-unrestricted, with scalar relativity (spin-free X2C), Gaussian nuclei, density fitting and no spin–orbit coupling. The basis is Dyall's uncontracted all-electron triple-zeta one, to which we added even-tempered diffuse functions, and d and f functions in its gaps. It has no counterpoise correction. Of the functionals, r²SCAN is the main one, and only ωB97M-V has a term for dispersion.", "search": "At each distance r²SCAN searched the spins and the numbers of filled σ, π, δ and φ orbitals, in the like double-zeta basis, with real orbitals and the symmetry C2v. It moved one electron at a time, tried the neighbouring distances' configurations and orbitals, and tried opposite spins on the two atoms. The other methods ranked up to twelve of its configurations within 2 eV of its lowest, in that basis. Its own lowest few and each of theirs were then run in the triple-zeta basis, where each method gives its lowest. They all start from r²SCAN's orbitals, so they can miss a state that it puts higher or lacks, as where Hartree–Fock would part the two spins further, or slide into another of the same symmetry. No solution's stability was tested, so one may be a saddle point, and too high. For each free atom, up to eight within 2 eV were run in every method. A d-block atom was also run from every high-spin filling of its s and d orbitals, and of their hybrids. Under about 100 eV, Hartree–Fock then made a like search of its own for the pair, and gives the lower of its two results. MP2 and CCSD(T) weren't run on that search's states.", "correlated_methods": "CCSD(T) is unrestricted MP2 in the triple-zeta basis, plus the difference between CCSD(T) and MP2 in the double-zeta one, without its highest empty orbitals. For the pair it's the lowest over the configurations that are lowest in r²SCAN, ωB97M-V or MP2. A run with an amplitude over 0.6 has broken down, and isn't counted, for the pair or for an atom. CCSD(T) also needs the same Hartree–Fock determinant in both bases. So under 100 eV it isn't given where a jump in the difference between their MP2 correlation energies suggests otherwise, as at about 0.2% of points. MP2 and CCSD(T) correlate the outer 33 of the 79 electrons, and are given only at distances where a gap still lies between those and the rest. In MP2 tests of four heavy pairs that freeze shallow shells, that raised the repulsion by up to 4% at 20 to 110 eV, and by up to 16% at a few eV.", "formulas": "ZBL, Kr–C and Molière aren't calculations of this pair. They're the general screened Coulomb formulas that simulators of sputtering and implantation use, with the last two on Firsov's screening length, as in SDTrimSP's manual (Mutzke et al., report IPP 2019-02).", "numerical_checks": "A sample of 89 pairs was searched again, about twice as widely. Atoms with open d shells are the hardest to search, and there is one such atom in 39 of those pairs, and two in 14. Of the sample's 1845 distances, the second search was over 0.05 eV lower at 5 (at worst by 0.08 eV, for Mg–La at 2.2 Å, or 4% of its energy of 2.11 eV), and the first at 4 (at worst by 0.12 eV, for Br–Zr at 2 Å, or 7.1% of its energy of -1.67 eV). At 24 test geometries of 12 pairs, a much finer grid, exact integrals on the same density, and dropping fewer nearly dependent functions each moved r²SCAN's repulsion by at most 0.004 eV, and at most 0.7%.", "lab_check": "This sort of pair hasn't been checked against measurements, which we have only for pairs of noble gases. Pairs of noble gases missed our check against 26 curves of 14 pairs, which were fitted to the scattering of fast beams between 1954 and 1974, and mostly come from one review (Leonas, Sov. Phys. Usp. 15, 266 (1973)). At the middles of those curves, from 0.4 to 78 eV, r²SCAN's closest approach is off by a mean 5.4% (the mark was 5%, the signed mean is +3.7% and the worst 13%), CCSD(T)'s by 5.4% and the ZBL formula's by 9.7%. In its changes between pairs, of a mean 0.61 Å, r²SCAN is off by 21% (the mark was a third), with the right sign in 219 of the 222 over 0.1 Å.", "doubts": ["Some of these results are doubtful; see the notes after them."], "free_atoms_in_r²SCAN": {"Cr": {"spin": 6, "highest_filled_level_eV": -3.82}, "Cs": {"spin": 1, "highest_filled_level_eV": -2.32}}, "energies_eV": [{"distance_Å": 0.3, "r²SCAN": 8238.3, "LDA": 8215.6, "PBE0": 8233.8, "ωB97M-V": 8238.1, "Hartree–Fock": 8252.6, "ZBL": 8444.1, "Kr–C": 8124.6, "Molière": 8539.6}, {"distance_Å": 0.35, "r²SCAN": 5573.0, "LDA": 5552.4, "PBE0": 5569.4, "ωB97M-V": 5573.3, "Hartree–Fock": 5588.7, "ZBL": 5681.9, "Kr–C": 5470.2, "Molière": 6003.1}, {"distance_Å": 0.4, "r²SCAN": 3927.5, "LDA": 3910.6, "PBE0": 3925.6, "ωB97M-V": 3929.4, "Hartree–Fock": 3943.0, "MP2": 3936.5, "CCSD(T)": 3937.2, "ZBL": 3955.7, "Kr–C": 3801.1, "Molière": 4354.2}, {"distance_Å": 0.45, "r²SCAN": 2833.3, "LDA": 2817.8, "PBE0": 2831.2, "ωB97M-V": 2834.2, "Hartree–Fock": 2848.8, "MP2": 2839.9, "CCSD(T)": 2841.3, "ZBL": 2830.0, "Kr–C": 2709.4, "Molière": 3229.6}, {"distance_Å": 0.5, "r²SCAN": 2046.6, "LDA": 2033.9, "PBE0": 2045.0, "ωB97M-V": 2047.7, "Hartree–Fock": 2060.0, "MP2": 2052.2, "CCSD(T)": 2053.3, "ZBL": 2070.3, "Kr–C": 1972.5, "Molière": 2435.3}, {"distance_Å": 0.6, "r²SCAN": 1107.2, "LDA": 1098.1, "PBE0": 1106.7, "ωB97M-V": 1108.5, "Hartree–Fock": 1119.3, "MP2": 1111.4, "CCSD(T)": 1112.8, "ZBL": 1167.1, "Kr–C": 1100.0, "Molière": 1433.8}, {"distance_Å": 0.7, "r²SCAN": 650.0, "LDA": 642.8, "PBE0": 650.2, "ωB97M-V": 651.7, "Hartree–Fock": 662.6, "MP2": 653.3, "CCSD(T)": 655.2, "ZBL": 693.4, "Kr–C": 646.5, "Molière": 871.5}, {"distance_Å": 0.8, "r²SCAN": 408.3, "LDA": 402.2, "PBE0": 408.8, "ωB97M-V": 410.0, "Hartree–Fock": 421.2, "MP2": 410.3, "CCSD(T)": 412.9, "ZBL": 428.3, "Kr–C": 395.0, "Molière": 541.6}, {"distance_Å": 0.9, "r²SCAN": 264.6, "LDA": 259.1, "PBE0": 265.3, "ωB97M-V": 266.0, "Hartree–Fock": 277.5, "MP2": 265.9, "CCSD(T)": 268.5, "ZBL": 272.7, "Kr–C": 248.5, "Molière": 342.0}, {"distance_Å": 1.0, "r²SCAN": 170.9, "LDA": 166.0, "PBE0": 171.5, "ωB97M-V": 171.9, "Hartree–Fock": 182.7, "MP2": 171.0, "CCSD(T)": 173.5, "ZBL": 178.0, "Kr–C": 159.7, "Molière": 218.8}, {"distance_Å": 1.1, "r²SCAN": 111.8, "LDA": 107.8, "PBE0": 112.3, "ωB97M-V": 112.4, "Hartree–Fock": 121.3, "MP2": 112.0, "CCSD(T)": 113.7, "ZBL": 118.7, "Kr–C": 104.4, "Molière": 141.3}, {"distance_Å": 1.2, "r²SCAN": 75.36, "LDA": 72.2, "PBE0": 75.85, "ωB97M-V": 75.93, "Hartree–Fock": 82.98, "MP2": 75.43, "CCSD(T)": 76.82, "ZBL": 80.7, "Kr–C": 69.11, "Molière": 92.08}, {"distance_Å": 1.3, "r²SCAN": 50.97, "LDA": 48.05, "PBE0": 51.32, "ωB97M-V": 51.37, "Hartree–Fock": 58.2, "MP2": 50.53, "CCSD(T)": 51.98, "ZBL": 55.81, "Kr–C": 46.21, "Molière": 60.41}, {"distance_Å": 1.4, "r²SCAN": 34.66, "LDA": 31.82, "PBE0": 34.8, "ωB97M-V": 34.75, "Hartree–Fock": 40.54, "MP2": 33.6, "CCSD(T)": 35.21, "ZBL": 39.22, "Kr–C": 31.14, "Molière": 39.87}, {"distance_Å": 1.5, "r²SCAN": 23.71, "LDA": 21.11, "PBE0": 23.85, "ωB97M-V": 23.73, "Hartree–Fock": 28.77, "MP2": 23.76, "CCSD(T)": 24.42, "ZBL": 27.96, "Kr–C": 21.12, "Molière": 26.44}, {"distance_Å": 1.6, "r²SCAN": 16.36, "LDA": 13.98, "PBE0": 16.52, "ωB97M-V": 16.34, "Hartree–Fock": 20.74, "MP2": 16.09, "CCSD(T)": 16.78, "ZBL": 20.2, "Kr–C": 14.41, "Molière": 17.62}, {"distance_Å": 1.8, "r²SCAN": 7.681, "LDA": 6.146, "PBE0": 7.859, "ωB97M-V": 7.712, "Hartree–Fock": 10.98, "MP2": 7.971, "CCSD(T)": 7.856, "ZBL": 10.92, "Kr–C": 6.787, "Molière": 7.911}, {"distance_Å": 2.0, "r²SCAN": 3.611, "LDA": 2.407, "PBE0": 3.791, "ωB97M-V": 3.562, "Hartree–Fock": 6.015, "MP2": 3.963, "CCSD(T)": 3.641, "ZBL": 6.141, "Kr–C": 3.241, "Molière": 3.596}, {"distance_Å": 2.2, "r²SCAN": 1.703, "LDA": 0.734, "PBE0": 1.834, "ωB97M-V": 1.546, "Hartree–Fock": 3.51, "MP2": 2.0, "CCSD(T)": 1.615, "ZBL": 3.563, "Kr–C": 1.564, "Molière": 1.651}, {"distance_Å": 2.4, "r²SCAN": 0.718, "LDA": -0.086, "PBE0": 0.802, "ωB97M-V": 0.475, "Hartree–Fock": 2.182, "MP2": 0.999, "CCSD(T)": 0.574, "ZBL": 2.117, "Kr–C": 0.761, "Molière": 0.765}, {"distance_Å": 2.6, "r²SCAN": 0.152, "LDA": -0.559, "PBE0": 0.203, "ωB97M-V": -0.151, "Hartree–Fock": 1.412, "MP2": 0.428, "CCSD(T)": -0.015, "ZBL": 1.282, "Kr–C": 0.373, "Molière": 0.357}, {"distance_Å": 2.8, "r²SCAN": -0.186, "LDA": -0.837, "PBE0": -0.162, "ωB97M-V": -0.535, "Hartree–Fock": 0.92, "MP2": 0.066, "CCSD(T)": -0.372, "ZBL": 0.787, "Kr–C": 0.184, "Molière": 0.167}, {"distance_Å": 3.0, "r²SCAN": -0.383, "LDA": -0.982, "PBE0": -0.384, "ωB97M-V": -0.766, "Hartree–Fock": 0.585, "MP2": -0.167, "CCSD(T)": -0.586, "ZBL": 0.489, "Kr–C": 0.091, "Molière": 0.079}], "closest_approach": {"about": "The turning point of a head-on collision with that energy in the centre-of-mass frame, by interpolating each method's energies.", "values": [{"energy_eV": 1, "distance_Å": {"r²SCAN": 2.33, "LDA": 2.156, "PBE0": 2.352, "ωB97M-V": 2.288, "Hartree–Fock": 2.762, "MP2": 2.4, "CCSD(T)": 2.303, "ZBL": 2.701, "Kr–C": 2.324, "Molière": 2.33}, "formulas'_errors_in_%_of_r²SCAN's_distance": {"ZBL": 15.9, "Kr–C": -0.3, "Molière": 0.0}, "of_the_methods_but_Hartree–Fock": {"spread_in_%_of_r²SCAN's_distance": 10.4, "against_ZBL": "all stop the atoms closer together"}}, {"energy_eV": 3, "distance_Å": {"r²SCAN": 2.05, "LDA": 1.955, "PBE0": 2.065, "ωB97M-V": 2.044, "Hartree–Fock": 2.264, "MP2": 2.081, "CCSD(T)": 2.05, "ZBL": 2.265, "Kr–C": 2.021, "Molière": 2.046}, "formulas'_errors_in_%_of_r²SCAN's_distance": {"ZBL": 10.5, "Kr–C": -1.4, "Molière": -0.2}, "of_the_methods_but_Hartree–Fock": {"spread_in_%_of_r²SCAN's_distance": 6.2, "against_ZBL": "all stop the atoms closer together"}}, {"energy_eV": 10, "distance_Å": {"r²SCAN": 1.73, "LDA": 1.682, "PBE0": 1.735, "ωB97M-V": 1.731, "Hartree–Fock": 1.83, "MP2": 1.734, "CCSD(T)": 1.736, "ZBL": 1.83, "Kr–C": 1.696, "Molière": 1.741}, "formulas'_errors_in_%_of_r²SCAN's_distance": {"ZBL": 5.8, "Kr–C": -1.9, "Molière": 0.6}, "of_the_methods_but_Hartree–Fock": {"spread_in_%_of_r²SCAN's_distance": 3.1, "against_ZBL": "all stop the atoms closer together"}}, {"energy_eV": 30, "distance_Å": {"r²SCAN": 1.438, "LDA": 1.414, "PBE0": 1.439, "ωB97M-V": 1.438, "Hartree–Fock": 1.488, "MP2": 1.432, "CCSD(T)": 1.443, "ZBL": 1.479, "Kr–C": 1.41, "Molière": 1.469}, "formulas'_errors_in_%_of_r²SCAN's_distance": {"ZBL": 2.9, "Kr–C": -2.0, "Molière": 2.2}, "of_the_methods_but_Hartree–Fock": {"spread_in_%_of_r²SCAN's_distance": 2.0, "against_ZBL": "all stop the atoms closer together"}}, {"energy_eV": 100, "distance_Å": {"r²SCAN": 1.128, "LDA": 1.118, "PBE0": 1.129, "ωB97M-V": 1.129, "Hartree–Fock": 1.15, "MP2": 1.128, "CCSD(T)": 1.132, "ZBL": 1.144, "Kr–C": 1.11, "Molière": 1.181}, "formulas'_errors_in_%_of_r²SCAN's_distance": {"ZBL": 1.4, "Kr–C": -1.5, "Molière": 4.7}, "of_the_methods_but_Hartree–Fock": {"spread_in_%_of_r²SCAN's_distance": 1.2, "against_ZBL": "all stop the atoms closer together"}}, {"energy_eV": 300, "distance_Å": {"r²SCAN": 0.871, "LDA": 0.866, "PBE0": 0.871, "ωB97M-V": 0.872, "Hartree–Fock": 0.881, "MP2": 0.872, "CCSD(T)": 0.874, "ZBL": 0.878, "Kr–C": 0.859, "Molière": 0.929}, "formulas'_errors_in_%_of_r²SCAN's_distance": {"ZBL": 0.9, "Kr–C": -1.4, "Molière": 6.7}, "of_the_methods_but_Hartree–Fock": {"spread_in_%_of_r²SCAN's_distance": 0.9, "against_ZBL": "all stop the atoms closer together"}}, {"energy_eV": 1000, "distance_Å": {"r²SCAN": 0.618, "LDA": 0.617, "PBE0": 0.618, "ωB97M-V": 0.618, "Hartree–Fock": 0.62, "MP2": 0.619, "CCSD(T)": 0.619, "ZBL": 0.629, "Kr–C": 0.617, "Molière": 0.672}, "formulas'_errors_in_%_of_r²SCAN's_distance": {"ZBL": 1.7, "Kr–C": -0.1, "Molière": 8.7}, "of_the_methods_but_Hartree–Fock": {"spread_in_%_of_r²SCAN's_distance": 0.4, "against_ZBL": "all stop the atoms closer together"}}, {"energy_eV": 3000, "distance_Å": {"r²SCAN": 0.4412, "LDA": 0.4404, "PBE0": 0.4411, "ωB97M-V": 0.4412, "Hartree–Fock": 0.442, "MP2": 0.4416, "CCSD(T)": 0.4416, "ZBL": 0.441, "Kr–C": 0.4346, "Molière": 0.4628}, "formulas'_errors_in_%_of_r²SCAN's_distance": {"ZBL": 0.0, "Kr–C": -1.5, "Molière": 4.9}, "of_the_methods_but_Hartree–Fock": {"spread_in_%_of_r²SCAN's_distance": 0.3, "against_ZBL": "they disagree on the sign"}}]}, "momentum_transfer_cross_section": {"about": "The classical scattering integral of 1 − cos θ over the impact area, at that energy in the centre-of-mass frame, by our own quadrature. A calculated curve counts only where it's positive, so the pair's attraction is left out. The nuclear stopping is the energy that the moving atom loses to one at rest, integrated over the impact area, and so is that area times half its loss in a head-on collision. It's for the elements' mean masses, and leaves out electronic stopping.", "values": [{"energy_eV": 100, "area_Å²": {"r²SCAN": 4.66, "LDA": 4.58, "PBE0": 4.67, "ωB97M-V": 4.68, "MP2": 4.64, "CCSD(T)": 4.7, "ZBL": 4.8, "Kr–C": 4.49, "Molière": 5.0}, "formulas'_errors_in_%_of_r²SCAN's_area": {"ZBL": 2.9, "Kr–C": -3.7, "Molière": 7.3}, "nuclear_stopping": {"Cr on Cs": {"energy_in_the_laboratory_eV": 139, "eV_Å²": {"r²SCAN": 262.0, "ZBL": 270.0}}, "Cs on Cr": {"energy_in_the_laboratory_eV": 356, "eV_Å²": {"r²SCAN": 670.0, "ZBL": 690.0}}}}, {"energy_eV": 300, "area_Å²": {"r²SCAN": 2.86, "LDA": 2.83, "PBE0": 2.86, "ωB97M-V": 2.87, "MP2": 2.86, "CCSD(T)": 2.88, "ZBL": 2.9, "Kr–C": 2.77, "Molière": 3.2}, "formulas'_errors_in_%_of_r²SCAN's_area": {"ZBL": 1.6, "Kr–C": -3.1, "Molière": 12.0}, "nuclear_stopping": {"Cr on Cs": {"energy_in_the_laboratory_eV": 417, "eV_Å²": {"r²SCAN": 482.0, "ZBL": 490.0}}, "Cs on Cr": {"energy_in_the_laboratory_eV": 1067, "eV_Å²": {"r²SCAN": 1230.0, "ZBL": 1250.0}}}}, {"energy_eV": 1000, "area_Å²": {"r²SCAN": 1.5, "LDA": 1.49, "PBE0": 1.5, "ωB97M-V": 1.5, "MP2": 1.5, "CCSD(T)": 1.51, "ZBL": 1.55, "Kr–C": 1.49, "Molière": 1.76}, "formulas'_errors_in_%_of_r²SCAN's_area": {"ZBL": 3.1, "Kr–C": -0.8, "Molière": 17.7}, "nuclear_stopping": {"Cr on Cs": {"energy_in_the_laboratory_eV": 1391, "eV_Å²": {"r²SCAN": 843.0, "ZBL": 869.0}}, "Cs on Cr": {"energy_in_the_laboratory_eV": 3556, "eV_Å²": {"r²SCAN": 2160.0, "ZBL": 2220.0}}}}, {"energy_eV": 3000, "area_Å²": {"r²SCAN": 0.783, "LDA": 0.781, "PBE0": 0.783, "ωB97M-V": 0.784, "MP2": 0.785, "CCSD(T)": 0.785, "ZBL": 0.794, "Kr–C": 0.769, "Molière": 0.897}, "formulas'_errors_in_%_of_r²SCAN's_area": {"ZBL": 1.4, "Kr–C": -1.8, "Molière": 14.5}, "nuclear_stopping": {"Cr on Cs": {"energy_in_the_laboratory_eV": 4174, "eV_Å²": {"r²SCAN": 1320.0, "ZBL": 1340.0}}, "Cs on Cr": {"energy_in_the_laboratory_eV": 10668, "eV_Å²": {"r²SCAN": 3380.0, "ZBL": 3430.0}}}}]}, "electronic_states": {"about": "In r²SCAN. The screening is the energy as a share of the bare nuclei's repulsion. The spin is the excess of electrons with one spin over those with the other, or 2S. Where S² is well over S(S + 1), the determinant mixes several spin states, and its spin needn't be the true ground state's. Other methods' spins are given where their lowest configuration's differs. A dipole is positive if the second atom's end is. The next configuration's energy is over the lowest's, and is given only where one that was run lies within 1 eV. It has to differ in its numbers of σ, π, δ or φ electrons, or of doubly filled orbitals.", "values": [{"distance_Å": 0.3, "screening": 0.13, "electrons": "31 σ, 32 π, 12 δ, 4 φ", "spin": 1, "S²": 0.76, "highest_filled_level_eV": -3.99, "dipole_D": 0.78, "starts_tried": 9}, {"distance_Å": 0.35, "screening": 0.103, "electrons": "31 σ, 32 π, 12 δ, 4 φ", "spin": 1, "S²": 0.76, "highest_filled_level_eV": -5.51, "dipole_D": 0.17, "starts_tried": 17}, {"distance_Å": 0.4, "screening": 0.0827, "electrons": "31 σ, 34 π, 12 δ, 2 φ", "S²": 4.76, "highest_filled_level_eV": -4.64, "dipole_D": -2.56, "next_configuration_eV": 0.76, "starts_tried": 19}, {"distance_Å": 0.45, "screening": 0.0671, "electrons": "31 σ, 36 π, 12 δ", "spin": 1, "S²": 0.76, "highest_filled_level_eV": -5.48, "dipole_D": -2.07, "starts_tried": 13}, {"distance_Å": 0.5, "screening": 0.0538, "electrons": "31 σ, 36 π, 12 δ", "spin": 1, "S²": 0.76, "highest_filled_level_eV": -4.95, "dipole_D": -2.18, "starts_tried": 8}, {"distance_Å": 0.6, "screening": 0.035, "electrons": "31 σ, 36 π, 12 δ", "spin": 1, "S²": 0.75, "highest_filled_level_eV": -5.16, "dipole_D": -2.62, "starts_tried": 6}, {"distance_Å": 0.7, "screening": 0.0239, "electrons": "31 σ, 36 π, 12 δ", "spin": 1, "S²": 0.75, "highest_filled_level_eV": -4.38, "dipole_D": -0.87, "starts_tried": 6}, {"distance_Å": 0.8, "screening": 0.0172, "electrons": "31 σ, 36 π, 12 δ", "spin": 1, "S²": 0.76, "highest_filled_level_eV": -3.85, "dipole_D": 1.14, "starts_tried": 9}, {"distance_Å": 0.9, "screening": 0.0125, "electrons": "31 σ, 36 π, 12 δ", "spin": 1, "S²": 0.76, "highest_filled_level_eV": -4.06, "dipole_D": 1.49, "starts_tried": 8}, {"distance_Å": 1.0, "screening": 0.00899, "electrons": "32 σ, 35 π, 12 δ", "spin": 1, "S²": 0.76, "highest_filled_level_eV": -4.69, "dipole_D": 1.32, "next_configuration_eV": 0.36, "starts_tried": 14}, {"distance_Å": 1.1, "screening": 0.00647, "electrons": "32 σ, 36 π, 11 δ", "spin": 1, "S²": 0.76, "highest_filled_level_eV": -4.58, "dipole_D": 1.5, "next_configuration_eV": 0.16, "starts_tried": 21}, {"distance_Å": 1.2, "screening": 0.00476, "electrons": "33 σ, 35 π, 11 δ", "S²": 3.76, "highest_filled_level_eV": -4.02, "dipole_D": 0.29, "next_configuration_eV": 0.21, "starts_tried": 25}, {"distance_Å": 1.3, "screening": 0.00349, "electrons": "34 σ, 34 π, 11 δ", "S²": 3.76, "highest_filled_level_eV": -3.16, "dipole_D": -0.35, "spin_in_other_methods": {"Hartree–Fock": 5}, "next_configuration_eV": 0.14, "starts_tried": 29}, {"distance_Å": 1.4, "screening": 0.00255, "electrons": "34 σ, 35 π, 10 δ", "S²": 3.77, "highest_filled_level_eV": -2.92, "dipole_D": -0.21, "spin_in_other_methods": {"Hartree–Fock": 5}, "next_configuration_eV": 0.04, "starts_tried": 23}, {"distance_Å": 1.5, "screening": 0.00187, "electrons": "34 σ, 35 π, 10 δ", "S²": 3.78, "highest_filled_level_eV": -2.62, "dipole_D": 0.03, "spin_in_other_methods": {"Hartree–Fock": 5}, "next_configuration_eV": 0.2, "starts_tried": 29}, {"distance_Å": 1.6, "screening": 0.00138, "electrons": "34 σ, 35 π, 10 δ", "S²": 3.8, "highest_filled_level_eV": -2.43, "dipole_D": 0.43, "spin_in_other_methods": {"Hartree–Fock": 5, "MP2": 5, "CCSD(T)": 5}, "next_configuration_eV": 0.18, "starts_tried": 19}, {"distance_Å": 1.8, "screening": 0.000727, "electrons": "35 σ, 34 π, 10 δ", "spin": 5, "S²": 8.79, "highest_filled_level_eV": -2.78, "dipole_D": 5.79, "next_configuration_eV": 0.45, "starts_tried": 16}, {"distance_Å": 2.0, "screening": 0.00038, "electrons": "35 σ, 34 π, 10 δ", "spin": 5, "S²": 8.85, "highest_filled_level_eV": -3.11, "dipole_D": 6.04, "next_configuration_eV": 0.8, "starts_tried": 16}, {"distance_Å": 2.2, "screening": 0.000197, "electrons": "35 σ, 34 π, 10 δ", "spin": 5, "S²": 8.9, "highest_filled_level_eV": -2.89, "dipole_D": 6.16, "next_configuration_eV": 0.71, "starts_tried": 16}, {"distance_Å": 2.4, "screening": 9.07e-05, "electrons": "35 σ, 34 π, 10 δ", "spin": 5, "S²": 8.91, "highest_filled_level_eV": -2.76, "dipole_D": 6.25, "next_configuration_eV": 0.57, "starts_tried": 16}, {"distance_Å": 2.6, "screening": 2.08e-05, "electrons": "35 σ, 34 π, 10 δ", "spin": 5, "S²": 8.89, "highest_filled_level_eV": -2.69, "dipole_D": 6.44, "next_configuration_eV": 0.59, "starts_tried": 17}, {"distance_Å": 2.8, "screening": -2.74e-05, "electrons": "35 σ, 34 π, 10 δ", "spin": 5, "S²": 8.89, "highest_filled_level_eV": -2.64, "dipole_D": 6.6, "next_configuration_eV": 0.65, "starts_tried": 17}, {"screening": -6.04e-05, "electrons": "35 σ, 34 π, 10 δ", "spin": 5, "S²": 8.9, "highest_filled_level_eV": -2.62, "dipole_D": 6.64, "next_configuration_eV": 0.66, "starts_tried": 17}]}, "convergence_with_the_basis": [{"distance_Å": 0.45, "r²SCAN_eV": {"double_zeta": 2885.5, "triple_zeta": 2833.3, "quadruple_zeta": 2824.9}, "triple_over_quadruple_in_%": 0.3}, {"distance_Å": 0.9, "r²SCAN_eV": {"double_zeta": 271.5, "triple_zeta": 264.6, "quadruple_zeta": 263.7}, "triple_over_quadruple_in_%": 0.3}, {"distance_Å": 1.4, "r²SCAN_eV": {"double_zeta": 35.3, "triple_zeta": 34.66, "quadruple_zeta": 34.53}, "triple_over_quadruple_in_%": 0.4}, {"distance_Å": 2.0, "r²SCAN_eV": {"double_zeta": 3.603, "triple_zeta": 3.611, "quadruple_zeta": 3.585}, "triple_over_quadruple_in_%": 0.7}], "against_VASP": {"about": "How close VASP's PAW files can come. These are other runs than those above: r²SCAN without spin and with Fermi smearing of 0.3 eV, for the pair and its atoms, so that both codes treat spin and occupations alike. The values are free energies. VASP had its PBE-made files, a cubic box of 11 Å and the stated cutoff. Its error is against PySCF with all electrons, and includes those of its frozen cores, its overlapping spheres, its cutoff and its box, and that of PySCF's basis. The box's reached 3.5% in tests with Cs, at 3 eV. VASP's error is given as a percentage only where the all-electron repulsion is over 3 eV. A null is a run that didn't converge or finish, as VASP's may not where its spheres overlap far.", "values": [{"distance_Å": 1.0, "all_electrons_eV": 166.1, "VASP_eV": {"Cr and Cs_sv at 400 eV": 137.0, "Cr_pv and Cs_sv at 400 eV": 196.6, "Cr_sv_GW and Cs_sv_GW at 900 eV": 193.8}, "error_in_%": {"Cr and Cs_sv at 400 eV": -17.5, "Cr_pv and Cs_sv at 400 eV": 18.3, "Cr_sv_GW and Cs_sv_GW at 900 eV": 16.6}}, {"distance_Å": 1.1, "all_electrons_eV": 107.1, "VASP_eV": {"Cr and Cs_sv at 400 eV": 100.4, "Cr_pv and Cs_sv at 400 eV": 131.6, "Cr_sv_GW and Cs_sv_GW at 900 eV": 134.4}, "error_in_%": {"Cr and Cs_sv at 400 eV": -6.2, "Cr_pv and Cs_sv at 400 eV": 22.9, "Cr_sv_GW and Cs_sv_GW at 900 eV": 25.5}}, {"distance_Å": 1.2, "all_electrons_eV": 71.44, "VASP_eV": {"Cr and Cs_sv at 400 eV": 72.5, "Cr_pv and Cs_sv at 400 eV": 87.6, "Cr_sv_GW and Cs_sv_GW at 900 eV": 93.39}, "error_in_%": {"Cr and Cs_sv at 400 eV": 1.5, "Cr_pv and Cs_sv at 400 eV": 22.6, "Cr_sv_GW and Cs_sv_GW at 900 eV": 30.7}}, {"distance_Å": 1.3, "all_electrons_eV": 47.14, "VASP_eV": {"Cr and Cs_sv at 400 eV": 51.38, "Cr_pv and Cs_sv at 400 eV": 57.84, "Cr_sv_GW and Cs_sv_GW at 900 eV": 63.91}, "error_in_%": {"Cr and Cs_sv at 400 eV": 9.0, "Cr_pv and Cs_sv at 400 eV": 22.7, "Cr_sv_GW and Cs_sv_GW at 900 eV": 35.6}}, {"distance_Å": 1.4, "all_electrons_eV": 30.76, "VASP_eV": {"Cr and Cs_sv at 400 eV": 35.51, "Cr_pv and Cs_sv at 400 eV": 37.66, "Cr_sv_GW and Cs_sv_GW at 900 eV": 41.58}, "error_in_%": {"Cr and Cs_sv at 400 eV": 15.5, "Cr_pv and Cs_sv at 400 eV": 22.4, "Cr_sv_GW and Cs_sv_GW at 900 eV": 35.2}}, {"distance_Å": 1.5, "all_electrons_eV": 19.88, "VASP_eV": {"Cr and Cs_sv at 400 eV": 23.88, "Cr_pv and Cs_sv at 400 eV": 24.11, "Cr_sv_GW and Cs_sv_GW at 900 eV": 25.38}, "error_in_%": {"Cr and Cs_sv at 400 eV": 20.2, "Cr_pv and Cs_sv at 400 eV": 21.3, "Cr_sv_GW and Cs_sv_GW at 900 eV": 27.7}}, {"distance_Å": 1.6, "all_electrons_eV": 12.6, "VASP_eV": {"Cr and Cs_sv at 400 eV": 15.61, "Cr_pv and Cs_sv at 400 eV": 15.2, "Cr_sv_GW and Cs_sv_GW at 900 eV": 14.85}, "error_in_%": {"Cr and Cs_sv at 400 eV": 23.9, "Cr_pv and Cs_sv at 400 eV": 20.6, "Cr_sv_GW and Cs_sv_GW at 900 eV": 17.9}}, {"distance_Å": 1.8, "all_electrons_eV": 4.529, "VASP_eV": {"Cr and Cs_sv at 400 eV": 6.038, "Cr_pv and Cs_sv at 400 eV": 5.705, "Cr_sv_GW and Cs_sv_GW at 900 eV": 5.025}, "error_in_%": {"Cr and Cs_sv at 400 eV": 33.3, "Cr_pv and Cs_sv at 400 eV": 26.0, "Cr_sv_GW and Cs_sv_GW at 900 eV": 11.0}}, {"distance_Å": 2.0, "all_electrons_eV": 1.123, "VASP_eV": {"Cr and Cs_sv at 400 eV": 1.855, "Cr_pv and Cs_sv at 400 eV": 1.783, "Cr_sv_GW and Cs_sv_GW at 900 eV": 1.399}}, {"distance_Å": 2.2, "all_electrons_eV": -0.178, "VASP_eV": {"Cr and Cs_sv at 400 eV": 0.193, "Cr_pv and Cs_sv at 400 eV": 0.226, "Cr_sv_GW and Cs_sv_GW at 900 eV": -0.021}}]}, "notes_on_the_results": {"doubts": ["At 0.9, 1.5, 2.2, 2.4, 2.6, 2.8, 3 Å a coupled-cluster amplitude is over 0.25, so one determinant describes the pair poorly, and MP2 and CCSD(T) are less sure there."]}, "run_times": ["a free atom's levels in PySCF, in r²SCAN and then Hartree–Fock, to choose its frozen core, 2 runs (1 atoms): 6 to 7 s each on 16 vCPUs (AMD EPYC).", "all-electron runs of a free atom in PySCF: a search of its configurations in r²SCAN, and then LDA, PBE0, ωB97M-V, Hartree–Fock, MP2 and CCSD(T), 2 runs (1 atoms): 36 to 116 s each on 16 vCPUs (AMD EPYC).", "all-electron runs of the pair at each distance in PySCF: a search of its configurations in r²SCAN, and then LDA, PBE0, ωB97M-V, Hartree–Fock, MP2 and CCSD(T) (2 atoms): 8,161 s on 32 vCPUs (Intel Xeon).", "a search of the pair's configurations, in all-electron Hartree–Fock in PySCF (2 atoms): 3,084 s on 16 vCPUs (Intel Xeon).", "all-electron runs of a free atom in PySCF, from each high-spin filling of its s and d orbitals: r²SCAN, LDA, PBE0, ωB97M-V, Hartree–Fock, MP2 and CCSD(T) (1 atoms): 90 s on 16 vCPUs (AMD EPYC).", "all-electron r²SCAN single points without spin in PySCF, of the pair and its atoms (2 atoms): 189 s on 16 vCPUs (AMD EPYC)."]}